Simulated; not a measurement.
{"formula": "Ba2CaNpS6", "space_group": "P2_1/c", "property": "band gap", "method": {"name": "HSE06, without phonons or spin–orbit coupling", "program": "dft", "known_error": "We have no test on such magnets, and in our tests on four magnetic dioxides of actinides HSE06 missed the measured gap by 0.3 eV on average."}, "notes": ["Whether the gap is direct is judged in the zone of the magnetic cell, which is twice as large as the crystal's primitive cell and folds its bands.", "Spin–orbit coupling, which is left out, splits a partly filled f shell, and may change this gap markedly.", "The remaining notes are on the crystal's structure and ground state.", "A partly filled 5f shell has several states in r²SCAN, and a calculation can end in one that is up to 0.1 eV per atom above the lowest, with another gap and another ranking of the magnetic orders.", "The ground state's moments on neptunium are the spins alone, without the orbital moments that spin–orbit coupling brings. The real moments on neptunium, and their order, may be quite different, or they may vanish.", "r²SCAN puts the filled 5f levels of neptunium too high and the empty ones too low, so the real gap may be much wider than r²SCAN's.", "r²SCAN+rVV10 can choose the wrong magnetic order, or give one to a crystal that really has none."], "structure": {"cell": {"a": 7.12, "b": 7.409, "c": 12.477, "beta": 124.84}, "sites": [["Ba", "4e", 0.2658, 0.0636, 0.7492], ["Ca", "2a", 0, 0, 0], ["Np", "2d", 0.5, 0, 0.5], ["S", "4e", 0.1781, 0.0166, 0.2608], ["S", "4e", 0.2527, 0.69, 0.0418], ["S", "4e", 0.3561, 0.2136, 0.0436]], "relaxed_in": "r²SCAN+rVV10", "starting_structure": "a calculated one from the Alexandria database"}, "values": {"band_gap_eV": 1.67, "gap_type": "direct", "least_direct_gap_eV": 1.67, "band_gap_with_spin_orbit_eV": null}, "ground_state": {"method": "r²SCAN+rVV10", "program": "dft", "energy_above_hull_meV_per_atom": 84, "band_gap_eV": 1.23, "band_gap_with_spin_orbit_eV": 1.16, "magnetic_order": "antiferromagnetic"}, "notes_on_the_results": {"notes": ["HSE06 with spin–orbit coupling isn't set up here for magnets. The change that the coupling makes in r²SCAN+rVV10 would leave a gap of 1.60 eV, but what it does to this partly filled shell there needn't hold in HSE06."]}, "run_times": {"this_property": ["HSE06 single point with band energies (40 atoms, 9 k-points, bands at 7 k-points, spin-polarised): 33 min on 32 vCPUs (Intel Xeon).", "PBEsol+U single point, 4 runs (40 atoms, 2 k-points, spin-polarised): 50 s to 1.7 min each on 4 vCPUs (Intel Xeon), summing to 4.9 min.", "PBEsol+U search for the lowest filling of the orbitals (40 atoms, 2 k-points, spin-polarised, light settings): 58 s on 4 vCPUs (Intel Xeon).", "HSE06 single point (40 atoms, 9 k-points, spin-polarised): 11 min on 32 vCPUs (Intel Xeon).", "Together these used 24 vCPU-hours."]}}